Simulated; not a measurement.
{"series": "Ions by the loss of H from MHF2, in the gas", "what_changes": "the central atom, M", "about": "These values are gathered from the members' own records, and the series may have further members that aren't given here. A pair of members is compared in the methods that have both. The methods disagree on it if two put it in opposite orders, each by more than any stated margin, and it's otherwise too close to tell if one is within that margin. Signs are counted likewise. A percentage is null where the mean size is within the margin. Agreement between methods doesn't show that they're right.", "quantities": [{"quantity": "the threshold at 0 K of dissociative attachment, with the electron on what is lost, in eV", "methods_and_checks": ["A threshold is the least energy that an electron has to bring for the parts at rest, with no barrier or resonance calculated, and a negative one means that the step gives out energy. Single points in PySCF, in a triple-zeta basis with diffuse functions (quadruple zeta for CCSD(T)), on ωB97X-D3(BJ) structures, with a shared spin–orbit shift and, unless the value is vertical, zero-point energy. A member may never have been made. Each ion has the lowest form that any start reached. Other isomers weren't searched for, and may lie lower. Thresholds of attachment aren't checked against measurements."], "members": [{"member": "e⁻ + TiHF2 → TiF2 + H⁻", "ωB97M-V": 2.03, "PBE0-D3(BJ)": 2.07, "r²SCAN-D4": 2.08, "B2GP-PLYP-D3(BJ)": 2.17, "CCSD(T)": 2.14}, {"member": "e⁻ + ZrHF2 → ZrF2 + H⁻", "note": "The singlet of ZrF2 lies too close to its triplet to be sure of its spin.", "ωB97M-V": 2.5, "PBE0-D3(BJ)": 2.5, "r²SCAN-D4": 2.44, "B2GP-PLYP-D3(BJ)": 2.66, "CCSD(T)": 2.53}, {"member": "e⁻ + HfHF2 → HfF2 + H⁻", "ωB97M-V": 2.13, "PBE0-D3(BJ)": 2.46, "r²SCAN-D4": 2.45, "B2GP-PLYP-D3(BJ)": 2.38, "CCSD(T)": 2.08}, {"member": "e⁻ + TaHF2 → TaF2 + H⁻", "note": "The methods disagree on the spin of TaF2: the doublet is lower in ωB97M-V, by up to 0.05 eV. The relaxed TaF2 is taken as the quartet in every method. The singlet of TaHF2 lies too close to its triplet to be sure of its spin.", "ωB97M-V": 2.48, "PBE0-D3(BJ)": 2.48, "r²SCAN-D4": 2.45, "B2GP-PLYP-D3(BJ)": 2.6, "CCSD(T)": 2.41}, {"member": "e⁻ + MoHF2 → MoF2 + H⁻", "ωB97M-V": 1.94, "PBE0-D3(BJ)": 2.01, "r²SCAN-D4": 1.97, "B2GP-PLYP-D3(BJ)": 2.11, "CCSD(T)": 1.95}, {"member": "e⁻ + WHF2 → WF2 + H⁻", "note": "The methods disagree on the spin of WF2: the singlet is lower in r²SCAN-D4, by up to 0.13 eV. The relaxed WF2 is taken as the triplet in every method. The methods disagree on the spin of WF2: the quintet is lower in r²SCAN-D4, by up to 0.09 eV. The relaxed WF2 is taken as the triplet in every method. Its own record has more doubts.", "ωB97M-V": 1.64, "PBE0-D3(BJ)": 2.14, "r²SCAN-D4": 2.25, "B2GP-PLYP-D3(BJ)": 1.93, "CCSD(T)": 1.79}, {"member": "e⁻ + RuHF2 → RuF2 + H⁻", "ωB97M-V": 1.55, "PBE0-D3(BJ)": 1.69, "r²SCAN-D4": 1.8, "B2GP-PLYP-D3(BJ)": 1.71, "CCSD(T)": 1.59}, {"member": "e⁻ + CoHF2 → CoF2 + H⁻", "note": "In the reference determinant of CCSD(T), CoHF2 is a mixture of spins (⟨S²⟩ is 2.26, against 2.00 for a pure triplet), which makes CCSD(T) and B2GP-PLYP-D3(BJ) less sure.", "ωB97M-V": 0.43, "PBE0-D3(BJ)": 0.59, "r²SCAN-D4": 1.06, "B2GP-PLYP-D3(BJ)": 0.38, "CCSD(T)": 0.59}, {"member": "e⁻ + RhHF2 → RhF2 + H⁻", "ωB97M-V": 1.23, "PBE0-D3(BJ)": 1.44, "r²SCAN-D4": 1.72, "B2GP-PLYP-D3(BJ)": 1.47, "CCSD(T)": 1.39}, {"member": "e⁻ + IrHF2 → IrF2 + H⁻", "ωB97M-V": 1.86, "PBE0-D3(BJ)": 2.14, "r²SCAN-D4": 2.48, "B2GP-PLYP-D3(BJ)": 2.21, "CCSD(T)": 2.1}, {"member": "e⁻ + BHF2 → BF2 + H⁻", "ωB97M-V": 3.9, "PBE0-D3(BJ)": 3.85, "r²SCAN-D4": 3.71, "B2GP-PLYP-D3(BJ)": 4.04, "CCSD(T)": 3.92}, {"member": "e⁻ + AlHF2 → AlF2 + H⁻", "ωB97M-V": 2.94, "PBE0-D3(BJ)": 2.85, "r²SCAN-D4": 2.78, "B2GP-PLYP-D3(BJ)": 3.05, "CCSD(T)": 2.94}, {"member": "e⁻ + GaHF2 → GaF2 + H⁻", "ωB97M-V": 2.62, "PBE0-D3(BJ)": 2.66, "r²SCAN-D4": 2.6, "B2GP-PLYP-D3(BJ)": 2.82, "CCSD(T)": 2.74}, {"member": "e⁻ + InHF2 → InF2 + H⁻", "ωB97M-V": 2.18, "PBE0-D3(BJ)": 2.19, "r²SCAN-D4": 2.1, "B2GP-PLYP-D3(BJ)": 2.31, "CCSD(T)": 2.23}, {"member": "e⁻ + CHF2 → CF2 + H⁻", "ωB97M-V": 1.85, "PBE0-D3(BJ)": 2.31, "r²SCAN-D4": 2.28, "B2GP-PLYP-D3(BJ)": 2.27, "CCSD(T)": 1.94}, {"member": "e⁻ + SiHF2 → SiF2 + H⁻", "ωB97M-V": 0.79, "PBE0-D3(BJ)": 1.24, "r²SCAN-D4": 1.32, "B2GP-PLYP-D3(BJ)": 1.24, "CCSD(T)": 1.01}, {"member": "e⁻ + GeHF2 → GeF2 + H⁻", "ωB97M-V": 0.17, "PBE0-D3(BJ)": 0.45, "r²SCAN-D4": 0.47, "B2GP-PLYP-D3(BJ)": 0.46, "CCSD(T)": 0.28}, {"member": "e⁻ + SnHF2 → SnF2 + H⁻", "ωB97M-V": 0.05, "PBE0-D3(BJ)": 0.24, "r²SCAN-D4": 0.26, "B2GP-PLYP-D3(BJ)": 0.17, "CCSD(T)": 0.05}, {"member": "e⁻ + NHF2 → NF2 + H⁻", "ωB97M-V": 2.33, "PBE0-D3(BJ)": 2.33, "r²SCAN-D4": 2.17, "B2GP-PLYP-D3(BJ)": 2.49, "CCSD(T)": 2.4}, {"member": "e⁻ + PHF2 → PF2 + H⁻", "ωB97M-V": 2.39, "PBE0-D3(BJ)": 2.41, "r²SCAN-D4": 2.32, "B2GP-PLYP-D3(BJ)": 2.55, "CCSD(T)": 2.46}, {"member": "e⁻ + AsHF2 → AsF2 + H⁻", "ωB97M-V": 2.05, "PBE0-D3(BJ)": 2.16, "r²SCAN-D4": 2.09, "B2GP-PLYP-D3(BJ)": 2.25, "CCSD(T)": 2.16}, {"member": "e⁻ + SbHF2 → SbF2 + H⁻", "ωB97M-V": 1.9, "PBE0-D3(BJ)": 2.01, "r²SCAN-D4": 1.95, "B2GP-PLYP-D3(BJ)": 2.1, "CCSD(T)": 2.0}], "agreement": {"margin": 0.05, "all methods": {"on_each_member's_sign": {"agree": 21, "disagree": 0, "too_close_to_tell": 1}, "on_each_pair's_order": {"agree": 190, "disagree": 25, "too_close_to_tell": 16}}, "PBE0-D3(BJ) against ωB97M-V": {"on_each_member's_sign": {"agree": 21, "disagree": 0, "too_close_to_tell": 1}, "on_each_pair's_order": {"agree": 204, "disagree": 10, "too_close_to_tell": 17}, "mean_difference": 0.148, "mean_absolute_difference_as_percent_of_the_mean_size": 8.6, "mean_absolute_difference_in_changes_between_members_as_percent_of_their_mean_size": 19.3}, "r²SCAN-D4 against ωB97M-V": {"on_each_member's_sign": {"agree": 21, "disagree": 0, "too_close_to_tell": 1}, "on_each_pair's_order": {"agree": 196, "disagree": 19, "too_close_to_tell": 16}, "mean_difference": 0.172, "mean_absolute_difference_as_percent_of_the_mean_size": 13.0, "mean_absolute_difference_in_changes_between_members_as_percent_of_their_mean_size": 31.8}, "B2GP-PLYP-D3(BJ) against ωB97M-V": {"on_each_member's_sign": {"agree": 21, "disagree": 0, "too_close_to_tell": 1}, "on_each_pair's_order": {"agree": 215, "disagree": 4, "too_close_to_tell": 12}, "mean_difference": 0.2, "mean_absolute_difference_as_percent_of_the_mean_size": 11.0, "mean_absolute_difference_in_changes_between_members_as_percent_of_their_mean_size": 11.9}, "CCSD(T) against ωB97M-V": {"on_each_member's_sign": {"agree": 21, "disagree": 0, "too_close_to_tell": 1}, "on_each_pair's_order": {"agree": 216, "disagree": 3, "too_close_to_tell": 12}, "mean_difference": 0.0791, "mean_absolute_difference_as_percent_of_the_mean_size": 4.8, "mean_absolute_difference_in_changes_between_members_as_percent_of_their_mean_size": 9.2}}}, {"quantity": "the threshold at 0 K of dissociative ionisation, in eV", "methods_and_checks": ["A threshold is the least energy that an electron has to bring for the parts at rest, with no barrier or resonance calculated, and a negative one means that the step gives out energy. Single points in PySCF, in a triple-zeta basis with diffuse functions (quadruple zeta for CCSD(T)), on ωB97X-D3(BJ) structures, with a shared spin–orbit shift and, unless the value is vertical, zero-point energy. A member may never have been made. Each ion has the lowest form that any start reached. Other isomers weren't searched for, and may lie lower. The check that follows covers only the members that are marked as within it. On 16 measured thresholds of dissociative ionisation (of halomethanes, three hydrides and three carbonyls), ωB97M-V is off by a mean of 0.25 eV (2.1%), which passes the limit of 3% that was set beforehand, as do its trends."], "members": [{"member": "e⁻ + TiHF2 → TiF2⁺ + H + 2 e⁻", "ωB97M-V": 10.64, "PBE0-D3(BJ)": 10.55, "r²SCAN-D4": 10.63, "B2GP-PLYP-D3(BJ)": 10.57, "CCSD(T)": 10.74}, {"member": "e⁻ + HfHF2 → HfF2⁺ + H + 2 e⁻", "ωB97M-V": 10.67, "PBE0-D3(BJ)": 10.56, "r²SCAN-D4": 10.62, "B2GP-PLYP-D3(BJ)": 10.57, "CCSD(T)": 10.66}, {"member": "e⁻ + TaHF2 → TaF2⁺ + H + 2 e⁻", "note": "The singlet of TaHF2 lies too close to its triplet to be sure of its spin.", "ωB97M-V": 11.23, "PBE0-D3(BJ)": 11.16, "r²SCAN-D4": 11.16, "B2GP-PLYP-D3(BJ)": 11.14, "CCSD(T)": 11.24}, {"member": "e⁻ + MoHF2 → MoF2⁺ + H + 2 e⁻", "ωB97M-V": 11.38, "PBE0-D3(BJ)": 11.37, "r²SCAN-D4": 11.54, "B2GP-PLYP-D3(BJ)": 11.36, "CCSD(T)": 11.52}, {"member": "e⁻ + WHF2 → WF2⁺ + H + 2 e⁻", "note": "The doublet of WHF2 lies too close to its quartet to be sure of its spin.", "ωB97M-V": 11.16, "PBE0-D3(BJ)": 11.08, "r²SCAN-D4": 11.06, "B2GP-PLYP-D3(BJ)": 11.0, "CCSD(T)": 11.05}, {"member": "e⁻ + RuHF2 → RuF2⁺ + H + 2 e⁻", "ωB97M-V": 12.6, "PBE0-D3(BJ)": 12.58, "r²SCAN-D4": 12.69, "B2GP-PLYP-D3(BJ)": 12.62, "CCSD(T)": 12.8}, {"member": "e⁻ + CoHF2 → CoF2⁺ + H + 2 e⁻", "note": "In the reference determinant of CCSD(T), CoHF2 is a mixture of spins (⟨S²⟩ is 2.26, against 2.00 for a pure triplet), which makes CCSD(T) and B2GP-PLYP-D3(BJ) less sure.", "ωB97M-V": 12.45, "PBE0-D3(BJ)": 12.19, "r²SCAN-D4": 12.26, "B2GP-PLYP-D3(BJ)": 12.23, "CCSD(T)": 12.47}, {"member": "e⁻ + RhHF2 → RhF2⁺ + H + 2 e⁻", "ωB97M-V": 12.77, "PBE0-D3(BJ)": 12.71, "r²SCAN-D4": 12.9, "B2GP-PLYP-D3(BJ)": 12.74, "CCSD(T)": 12.93}, {"member": "e⁻ + IrHF2 → IrF2⁺ + H + 2 e⁻", "ωB97M-V": 13.32, "PBE0-D3(BJ)": 13.18, "r²SCAN-D4": 13.26, "B2GP-PLYP-D3(BJ)": 13.28, "CCSD(T)": 13.35}, {"member": "e⁻ + AlHF2 → AlF2⁺ + H + 2 e⁻", "ωB97M-V": 12.28, "PBE0-D3(BJ)": 12.23, "r²SCAN-D4": 12.26, "B2GP-PLYP-D3(BJ)": 12.23, "CCSD(T)": 12.3}, {"member": "e⁻ + GaHF2 → GaF2⁺ + H + 2 e⁻", "ωB97M-V": 12.64, "PBE0-D3(BJ)": 12.55, "r²SCAN-D4": 12.66, "B2GP-PLYP-D3(BJ)": 12.57, "CCSD(T)": 12.69}, {"member": "e⁻ + InHF2 → InF2⁺ + H + 2 e⁻", "ωB97M-V": 11.93, "PBE0-D3(BJ)": 11.81, "r²SCAN-D4": 11.88, "B2GP-PLYP-D3(BJ)": 11.87, "CCSD(T)": 11.95}, {"member": "e⁻ + CHF2 → CF2⁺ + H + 2 e⁻", "ωB97M-V": 14.01, "PBE0-D3(BJ)": 14.02, "r²SCAN-D4": 13.98, "B2GP-PLYP-D3(BJ)": 14.02, "CCSD(T)": 14.07}, {"member": "e⁻ + SiHF2 → SiF2⁺ + H + 2 e⁻", "ωB97M-V": 12.35, "PBE0-D3(BJ)": 12.44, "r²SCAN-D4": 12.44, "B2GP-PLYP-D3(BJ)": 12.39, "CCSD(T)": 12.5}, {"member": "e⁻ + GeHF2 → GeF2⁺ + H + 2 e⁻", "ωB97M-V": 12.47, "PBE0-D3(BJ)": 12.46, "r²SCAN-D4": 12.52, "B2GP-PLYP-D3(BJ)": 12.47, "CCSD(T)": 12.59}, {"member": "e⁻ + SnHF2 → SnF2⁺ + H + 2 e⁻", "ωB97M-V": 11.86, "PBE0-D3(BJ)": 11.77, "r²SCAN-D4": 11.82, "B2GP-PLYP-D3(BJ)": 11.81, "CCSD(T)": 11.93}, {"member": "e⁻ + NHF2 → NF2⁺ + H + 2 e⁻", "ωB97M-V": 14.62, "PBE0-D3(BJ)": 14.62, "r²SCAN-D4": 14.55, "B2GP-PLYP-D3(BJ)": 14.68, "CCSD(T)": 14.69}, {"member": "e⁻ + PHF2 → PF2⁺ + H + 2 e⁻", "ωB97M-V": 11.88, "PBE0-D3(BJ)": 12.02, "r²SCAN-D4": 12.03, "B2GP-PLYP-D3(BJ)": 11.93, "CCSD(T)": 12.0}, {"member": "e⁻ + AsHF2 → AsF2⁺ + H + 2 e⁻", "ωB97M-V": 11.84, "PBE0-D3(BJ)": 11.89, "r²SCAN-D4": 11.92, "B2GP-PLYP-D3(BJ)": 11.81, "CCSD(T)": 11.9}, {"member": "e⁻ + SbHF2 → SbF2⁺ + H + 2 e⁻", "ωB97M-V": 11.32, "PBE0-D3(BJ)": 11.3, "r²SCAN-D4": 11.33, "B2GP-PLYP-D3(BJ)": 11.23, "CCSD(T)": 11.31}], "agreement": {"margin": 0.05, "all methods": {"on_each_member's_sign": {"agree": 20, "disagree": 0}, "on_each_pair's_order": {"agree": 178, "disagree": 2, "too_close_to_tell": 10}}, "PBE0-D3(BJ) against ωB97M-V": {"on_each_member's_sign": {"agree": 20, "disagree": 0}, "on_each_pair's_order": {"agree": 178, "disagree": 2, "too_close_to_tell": 10}, "mean_difference": -0.0465, "mean_absolute_difference_as_percent_of_the_mean_size": 0.6, "mean_absolute_difference_in_changes_between_members_as_percent_of_their_mean_size": 8.4}, "r²SCAN-D4 against ωB97M-V": {"on_each_member's_sign": {"agree": 20, "disagree": 0}, "on_each_pair's_order": {"agree": 180, "disagree": 1, "too_close_to_tell": 9}, "mean_difference": 0.0045, "mean_absolute_difference_as_percent_of_the_mean_size": 0.6, "mean_absolute_difference_in_changes_between_members_as_percent_of_their_mean_size": 9.1}, "B2GP-PLYP-D3(BJ) against ωB97M-V": {"on_each_member's_sign": {"agree": 20, "disagree": 0}, "on_each_pair's_order": {"agree": 181, "disagree": 1, "too_close_to_tell": 8}, "mean_difference": -0.045, "mean_absolute_difference_as_percent_of_the_mean_size": 0.5, "mean_absolute_difference_in_changes_between_members_as_percent_of_their_mean_size": 6.7}, "CCSD(T) against ωB97M-V": {"on_each_member's_sign": {"agree": 20, "disagree": 0}, "on_each_pair's_order": {"agree": 180, "disagree": 0, "too_close_to_tell": 10}, "mean_difference": 0.0635, "mean_absolute_difference_as_percent_of_the_mean_size": 0.6, "mean_absolute_difference_in_changes_between_members_as_percent_of_their_mean_size": 7.2}}}, {"quantity": "the threshold at 0 K of dissociative attachment, with the electron on what remains, in eV", "methods_and_checks": ["A threshold is the least energy that an electron has to bring for the parts at rest, with no barrier or resonance calculated, and a negative one means that the step gives out energy. Single points in PySCF, in a triple-zeta basis with diffuse functions (quadruple zeta for CCSD(T)), on ωB97X-D3(BJ) structures, with a shared spin–orbit shift and, unless the value is vertical, zero-point energy. A member may never have been made. Each ion has the lowest form that any start reached. Other isomers weren't searched for, and may lie lower. Thresholds of attachment aren't checked against measurements."], "members": [{"member": "e⁻ + TiHF2 → TiF2⁻ + H", "ωB97M-V": 1.72, "PBE0-D3(BJ)": 1.81, "r²SCAN-D4": 1.93, "B2GP-PLYP-D3(BJ)": 1.69, "CCSD(T)": 1.76}, {"member": "e⁻ + HfHF2 → HfF2⁻ + H", "ωB97M-V": 2.1, "PBE0-D3(BJ)": 2.13, "r²SCAN-D4": 2.28, "B2GP-PLYP-D3(BJ)": 2.06, "CCSD(T)": 2.03}, {"member": "e⁻ + TaHF2 → TaF2⁻ + H", "note": "The methods disagree on the spin of TaF2⁻: the singlet is lower in r²SCAN-D4, by up to 0.10 eV. The relaxed TaF2⁻ is taken as the triplet in every method. The singlet of TaHF2 lies too close to its triplet to be sure of its spin.", "ωB97M-V": 1.72, "PBE0-D3(BJ)": 1.85, "r²SCAN-D4": 2.06, "B2GP-PLYP-D3(BJ)": 1.72, "CCSD(T)": 1.67}, {"member": "e⁻ + MoHF2 → MoF2⁻ + H", "note": "The quartet of MoF2⁻ lies too close to its sextet to be sure of its spin.", "ωB97M-V": 1.42, "PBE0-D3(BJ)": 1.21, "r²SCAN-D4": 1.31, "B2GP-PLYP-D3(BJ)": 1.25, "CCSD(T)": 1.25}, {"member": "e⁻ + WHF2 → WF2⁻ + H", "note": "The methods disagree on the spin of WF2⁻: the doublet is lower in r²SCAN-D4, by up to 0.04 eV. The relaxed WF2⁻ is taken as the quartet in every method. The doublet of WHF2 lies too close to its quartet to be sure of its spin.", "ωB97M-V": 1.46, "PBE0-D3(BJ)": 1.66, "r²SCAN-D4": 1.86, "B2GP-PLYP-D3(BJ)": 1.47, "CCSD(T)": 1.44}, {"member": "e⁻ + RuHF2 → RuF2⁻ + H", "ωB97M-V": 0.29, "PBE0-D3(BJ)": 0.45, "r²SCAN-D4": 0.6, "B2GP-PLYP-D3(BJ)": 0.22, "CCSD(T)": 0.3}, {"member": "e⁻ + CoHF2 → CoF2⁻ + H", "note": "In the reference determinant of CCSD(T), CoHF2 is a mixture of spins (⟨S²⟩ is 2.26, against 2.00 for a pure triplet), which makes CCSD(T) and B2GP-PLYP-D3(BJ) less sure. In the reference determinant of CCSD(T), CoF2⁻ is a mixture of spins (⟨S²⟩ is 2.35, against 2.00 for a pure triplet), which makes CCSD(T) and B2GP-PLYP-D3(BJ) less sure.", "ωB97M-V": -0.75, "PBE0-D3(BJ)": -0.66, "r²SCAN-D4": -0.36, "B2GP-PLYP-D3(BJ)": -0.78, "CCSD(T)": -0.58}, {"member": "e⁻ + RhHF2 → RhF2⁻ + H", "ωB97M-V": -0.52, "PBE0-D3(BJ)": -0.4, "r²SCAN-D4": -0.15, "B2GP-PLYP-D3(BJ)": -0.66, "CCSD(T)": -0.55}, {"member": "e⁻ + IrHF2 → IrF2⁻ + H", "ωB97M-V": 0.12, "PBE0-D3(BJ)": 0.17, "r²SCAN-D4": 0.35, "B2GP-PLYP-D3(BJ)": 0.0, "CCSD(T)": 0.04}, {"member": "e⁻ + AlHF2 → AlF2⁻ + H", "ωB97M-V": 1.63, "PBE0-D3(BJ)": 1.54, "r²SCAN-D4": 1.68, "B2GP-PLYP-D3(BJ)": 1.68, "CCSD(T)": 1.67}, {"member": "e⁻ + GaHF2 → GaF2⁻ + H", "ωB97M-V": 0.45, "PBE0-D3(BJ)": 0.46, "r²SCAN-D4": 0.51, "B2GP-PLYP-D3(BJ)": 0.5, "CCSD(T)": 0.56}, {"member": "e⁻ + InHF2 → InF2⁻ + H", "ωB97M-V": -0.23, "PBE0-D3(BJ)": -0.29, "r²SCAN-D4": -0.25, "B2GP-PLYP-D3(BJ)": -0.39, "CCSD(T)": -0.27}, {"member": "e⁻ + CHF2 → CF2⁻ + H", "ωB97M-V": 2.46, "PBE0-D3(BJ)": 2.58, "r²SCAN-D4": 2.53, "B2GP-PLYP-D3(BJ)": 2.53, "CCSD(T)": 2.52}, {"member": "e⁻ + SiHF2 → SiF2⁻ + H", "ωB97M-V": 1.36, "PBE0-D3(BJ)": 1.37, "r²SCAN-D4": 1.5, "B2GP-PLYP-D3(BJ)": 1.48, "CCSD(T)": 1.48}, {"member": "e⁻ + GeHF2 → GeF2⁻ + H", "ωB97M-V": 0.22, "PBE0-D3(BJ)": 0.21, "r²SCAN-D4": 0.29, "B2GP-PLYP-D3(BJ)": 0.24, "CCSD(T)": 0.29}, {"member": "e⁻ + SnHF2 → SnF2⁻ + H", "ωB97M-V": -0.26, "PBE0-D3(BJ)": -0.3, "r²SCAN-D4": -0.22, "B2GP-PLYP-D3(BJ)": -0.36, "CCSD(T)": -0.28}, {"member": "e⁻ + NHF2 → NF2⁻ + H", "ωB97M-V": 2.0, "PBE0-D3(BJ)": 2.09, "r²SCAN-D4": 2.03, "B2GP-PLYP-D3(BJ)": 1.96, "CCSD(T)": 2.04}, {"member": "e⁻ + PHF2 → PF2⁻ + H", "ωB97M-V": 2.39, "PBE0-D3(BJ)": 2.36, "r²SCAN-D4": 2.42, "B2GP-PLYP-D3(BJ)": 2.41, "CCSD(T)": 2.44}, {"member": "e⁻ + AsHF2 → AsF2⁻ + H", "ωB97M-V": 1.66, "PBE0-D3(BJ)": 1.67, "r²SCAN-D4": 1.74, "B2GP-PLYP-D3(BJ)": 1.68, "CCSD(T)": 1.73}, {"member": "e⁻ + SbHF2 → SbF2⁻ + H", "ωB97M-V": 1.26, "PBE0-D3(BJ)": 1.26, "r²SCAN-D4": 1.36, "B2GP-PLYP-D3(BJ)": 1.27, "CCSD(T)": 1.32}], "agreement": {"margin": 0.05, "all methods": {"on_each_member's_sign": {"agree": 19, "disagree": 0, "too_close_to_tell": 1}, "on_each_pair's_order": {"agree": 169, "disagree": 10, "too_close_to_tell": 11}}, "PBE0-D3(BJ) against ωB97M-V": {"on_each_member's_sign": {"agree": 20, "disagree": 0}, "on_each_pair's_order": {"agree": 179, "disagree": 2, "too_close_to_tell": 9}, "mean_difference": 0.0335, "mean_absolute_difference_as_percent_of_the_mean_size": 6.5, "mean_absolute_difference_in_changes_between_members_as_percent_of_their_mean_size": 9.3}, "r²SCAN-D4 against ωB97M-V": {"on_each_member's_sign": {"agree": 20, "disagree": 0}, "on_each_pair's_order": {"agree": 177, "disagree": 7, "too_close_to_tell": 6}, "mean_difference": 0.148, "mean_absolute_difference_as_percent_of_the_mean_size": 13.4, "mean_absolute_difference_in_changes_between_members_as_percent_of_their_mean_size": 14.5}, "B2GP-PLYP-D3(BJ) against ωB97M-V": {"on_each_member's_sign": {"agree": 19, "disagree": 0, "too_close_to_tell": 1}, "on_each_pair's_order": {"agree": 178, "disagree": 1, "too_close_to_tell": 11}, "mean_difference": -0.0265, "mean_absolute_difference_as_percent_of_the_mean_size": 5.3, "mean_absolute_difference_in_changes_between_members_as_percent_of_their_mean_size": 7.8}, "CCSD(T) against ωB97M-V": {"on_each_member's_sign": {"agree": 19, "disagree": 0, "too_close_to_tell": 1}, "on_each_pair's_order": {"agree": 177, "disagree": 3, "too_close_to_tell": 10}, "mean_difference": 0.018, "mean_absolute_difference_as_percent_of_the_mean_size": 5.5, "mean_absolute_difference_in_changes_between_members_as_percent_of_their_mean_size": 7.7}}}]}